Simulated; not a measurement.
{"film": "amorphous InGaZnO₄ of low density (5.53 g/cm³)", "defect": "an oxygen vacancy", "method": "Plane-wave PAW DFT in VASP 6.6.1, with the potentials In_d, Ga_d_GW, Zn, O and H, at 450 eV, in a periodic amorphous cell of about 72 metal atoms, made self-consistent at the one k-point (¼, ¼, ¼). Each run begins with a rough one in PBEsol, which in a charged cell gives a BRMIX warning, as it starts from neutral atoms. Every run is a single point at a structure that r²SCAN relaxed in our DFT code, in a cell that a learned potential had quenched. A defect's structure is a minimum from a search about one site. It needn't be the lowest there, nor its charge the stable one. The cell has one defect for about 100 O, and a uniform background cancels any charge. Its O are matched to the perfect film's by the least movement, which also names any vacant site, and a distance from the defect is from the nearest of that site and its H. The O K edge is the absorption of X-rays by one O's 1s electron, in the dipole approximation, as the mean of three polarisations. The cell is made self-consistent, without spin, with a whole 1s electron or half of one taken from that O and from the cell, in the meta-GGA r²SCAN or LAK. With that density held, the empty levels are found at four special k-points. A line's energy is its level, plus the cost in total energy of the whole hole in the same functional, plus one constant for each method, which puts crystalline ZnO's highest peak at 537.6 eV, the median of seven published spectra, which span 1.1 eV. Lines are Gaussians, 1 eV wide at half height, and there are no vibrations or excitations of a second electron. Everything is for 528 to 548 eV. The edge is where the cross-section first reaches 0.25 Mb, the mean energy is weighted by it, and a peak is a maximum that stands out by 3% of the highest. An initial-state shift is the depth of r²SCAN's 1s level with no hole, less the mean in the perfect cell. For that, the levels of the half of the atoms that lie furthest from the defect are aligned with the perfect cell's. The O is the hydroxyl's, or at a vacancy the one within 4 Å whose level the vacancy changes most, up or down. It's compared with the O at the same site of the perfect film. A film's spectrum would be the mean over all its O. In, Ga and Zn count as bonded to O within 2.65, 2.35 and 2.5 Å, and to H within 2.45, 2.2 and 2.25, and H to O within 1.3.", "film's_making": "The film is modelled by 8 cubic, periodic and stoichiometric cells of 168 atoms, with no surface and no hydrogen of their own. A learned potential cooled each from a melt, at 10 K/ps from 1,900 to 700 K, in a swollen box that it then released, which left it less dense, with wider voids. r²SCAN relaxed the cells to zero pressure, though a cube keeps a shear stress of about 1 GPa, and aged them: it put a vacancy (neutral, and +2) or a proton at each O, or a hydride beside each metal atom, relaxed, undid that and relaxed again, and kept any form that was over 0.04 eV lower with no O–O or metal–metal bond. A wider search can still find lower ones. A sputtered or ALD film isn't made so, and its structure may differ.", "known_errors": "At three sites in r²SCAN with a whole hole, a 3×3×3 mesh in place of the four k-points changed the cross-section by 1% on average, and moved the edge and peaks by at most 0.1 eV, though a faint peak can come or go. No larger cell was tried, and no second code has repeated a spectrum.", "lab_check": "Six measured peaks of crystalline β-Ga₂O₃, In₂O₃ and Mg(OH)₂ were compared with our nearest ones. On the scale that we had fixed beforehand, from the highest peaks of ZnO and MgO, r²SCAN's with a whole hole were 1.0 eV off on average, or 30% of the peaks' spacing, which misses our bar of 15%. That matched different peaks of MgO, so after seeing the spectra we set the scale here on ZnO alone. On it the miss is 0.5 eV (15%) with a whole hole in either functional, which is no fresh test. Half a hole does as well on the oxides, but gives no separate first peak in the hydroxide. The heights weren't checked, and we found no measured spectrum of a film like these or of a defect.", "series": "O K edges: oxygen vacancies in amorphous InGaZnO₄ of low density (5.53 g/cm³)", "cell": {"name": "cell 5, site 101", "atoms_with_no_defect": "In24 Ga24 Zn24 O96", "side_Å": 13.09, "film's_density_g/cm³": 5.53}, "charge": "0", "metals_about_the_vacant_site_in_the_perfect_film": "In2Ga", "atoms_within_4_Å_of_the_defect_or_described_below,_by_their_numbers_in_this_cell,_xyz_in_Å": "the vacant site: 0.00 0.00 0.00; Ga 46: 0.02 0.89 -0.75; In 14: -1.46 -0.95 0.53; O 72: 1.81 0.31 -0.61; In 6: 1.96 -1.67 -0.06; O 128: -0.39 0.64 -2.54; O 157: 0.17 2.71 -0.40; O 114: 0.47 -2.55 1.14; O 110: -1.10 -0.70 2.81; O 113: -1.56 -2.29 -1.70; Ga 26: 0.46 -1.67 2.83; O 111: -1.87 2.27 1.61; O 82: 1.48 -2.47 -1.86; O 164: 2.00 -0.65 2.74; O 146: -3.45 -0.40 0.39; Zn 62: -1.24 1.30 3.14; Ga 41: -0.14 -2.30 -2.85; In 3: 3.10 1.89 -0.59; O 103: -2.51 2.47 -1.22; Ga 36: -1.58 3.38 0.21; Zn 71: 1.90 1.30 3.01; O 131: 2.41 2.54 1.58; Zn 65: -2.10 1.44 -2.96; O 90: -2.49 -2.88 0.90; Zn 51: -3.78 1.25 -0.40", "about_this_form": ["The perfect film here is a lower form of the cell, to which the search for this defect led."], "O": "atom 111", "is": "the most changed O within 4 Å", "neighbours_(and_how_many_O_each_metal_has)": "Ga at 1.81 Å (5 O), Zn at 1.92 Å (4 O), Zn at 1.93 Å (4 O)", "from_the_defect_Å": 3.36, "in_the_perfect_film": "Ga at 1.84 Å (5 O), Zn at 1.95 Å (4 O), Zn at 1.98 Å (4 O), Zn at 2.28 Å (4 O)", "moved_from_there_Å": 0.22, "initial-state_shift_in_r²SCAN_eV": -1.11, "of_which_the_change_from_the_perfect_film_eV": -0.46, "absorption_in_the_perfect_film": {"cross-section_in_Mb_at_every_0.5_eV_from_528_eV": {"r²SCAN, whole hole": "0.00 0.00 0.00 0.00 0.00 0.01 0.03 0.08 0.16 0.25 0.34 0.46 0.63 0.86 1.13 1.23 1.10 0.94 0.91 0.96 1.02 1.01 0.87 0.69 0.57 0.48 0.45 0.44 0.39 0.36 0.35 0.34 0.29 0.24 0.22 0.22 0.24 0.29 0.32 0.32 0.33", "r²SCAN, half a hole": "0.00 0.00 0.00 0.00 0.01 0.04 0.07 0.12 0.17 0.22 0.29 0.40 0.52 0.70 0.97 1.11 1.05 0.98 1.01 1.15 1.33 1.36 1.20 0.96 0.77 0.70 0.67 0.61 0.53 0.51 0.49 0.43 0.35 0.29 0.27 0.29 0.33 0.34 0.35 0.35 0.37", "LAK, whole hole": "0.00 0.00 0.00 0.00 0.00 0.02 0.04 0.10 0.18 0.27 0.36 0.46 0.64 0.91 1.17 1.17 0.98 0.87 0.89 0.94 0.98 0.95 0.81 0.66 0.53 0.45 0.43 0.43 0.39 0.35 0.35 0.32 0.28 0.25 0.23 0.23 0.25 0.29 0.31 0.31 0.32"}, "peaks_in_eV_(and_Mb)": {"r²SCAN, whole hole": "535.4 (1.23), 538.2 (1.03)", "r²SCAN, half a hole": "535.5 (1.11), 538.3 (1.37)", "LAK, whole hole": "535.2 (1.21), 538.1 (0.98)"}, "edge_eV": {"r²SCAN, whole hole": 532.51, "r²SCAN, half a hole": 532.76, "LAK, whole hole": 532.41}, "mean_energy_eV": {"r²SCAN, whole hole": 538.49, "r²SCAN, half a hole": 538.92, "LAK, whole hole": 538.45}}, "absorption_with_the_defect": {"cross-section_in_Mb_at_every_0.5_eV_from_528_eV": {"r²SCAN, whole hole": "0.00 0.00 0.00 0.00 0.01 0.03 0.06 0.11 0.17 0.22 0.29 0.45 0.69 0.93 1.05 1.01 0.90 0.89 0.98 1.03 1.00 0.84 0.68 0.65 0.63 0.55 0.52 0.48 0.40 0.35 0.31 0.27 0.24 0.23 0.24 0.28 0.32 0.35 0.36 0.37 0.40", "r²SCAN, half a hole": "0.00 0.00 0.01 0.02 0.04 0.06 0.10 0.14 0.17 0.20 0.28 0.40 0.57 0.77 0.90 0.89 0.89 0.92 1.01 1.22 1.29 1.07 0.93 0.91 0.83 0.79 0.76 0.66 0.56 0.49 0.40 0.33 0.29 0.28 0.31 0.35 0.38 0.38 0.40 0.42 0.44", "LAK, whole hole": "0.00 0.00 0.00 0.00 0.02 0.04 0.07 0.12 0.18 0.22 0.31 0.48 0.72 0.93 1.03 0.95 0.86 0.87 0.96 1.01 0.95 0.78 0.63 0.62 0.59 0.51 0.50 0.47 0.40 0.35 0.31 0.27 0.24 0.23 0.24 0.28 0.32 0.34 0.35 0.36 0.39"}, "peaks_in_eV_(and_Mb)": {"r²SCAN, whole hole": "535.1 (1.06), 537.6 (1.04)", "r²SCAN, half a hole": "537.8 (1.30)", "LAK, whole hole": "535.0 (1.03), 537.5 (1.01)"}, "edge_eV": {"r²SCAN, whole hole": 532.77, "r²SCAN, half a hole": 532.82, "LAK, whole hole": 532.71}, "mean_energy_eV": {"r²SCAN, whole hole": 538.65, "r²SCAN, half a hole": 539.03, "LAK, whole hole": 538.61}}, "change_from_the_perfect_film_eV": {"edge": {"r²SCAN, whole hole": 0.25, "r²SCAN, half a hole": 0.07, "LAK, whole hole": 0.31}, "mean energy": {"r²SCAN, whole hole": 0.15, "r²SCAN, half a hole": 0.1, "LAK, whole hole": 0.16}}, "run_times": ["r²SCAN ground state, with core levels and field gradients, in VASP, 2 runs (167 to 168 atoms): 809 to 894 s each on 16 vCPUs (AMD EPYC).", "r²SCAN single point with a core hole, and its absorption at that density, in VASP, 2 runs (167 to 168 atoms): 2,051 to 2,472 s each on 16 vCPUs (AMD EPYC, Intel Xeon).", "r²SCAN single point with half a core hole, and its absorption at that density, in VASP, 2 runs (167 to 168 atoms): 1,726 to 2,067 s each on 16 vCPUs (Intel Xeon).", "LAK single point with a core hole, and its absorption at that density, in VASP, 2 runs (167 to 168 atoms): 2,214 to 3,118 s each on 16 vCPUs (AMD EPYC, Intel Xeon).", "LAK ground state, with core levels and field gradients, in VASP, 2 runs (167 to 168 atoms): 714 to 797 s each on 16 vCPUs (AMD EPYC, Intel Xeon)."]}